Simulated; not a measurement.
{"formula": "MnB4", "space_group": "Pnnm", "property": "the elastic constants, and the bulk, shear and Young's moduli, in HSE06", "method": {"name": "small strains in HSE06, starting from the crystal as relaxed in HSE06", "program": "dft", "run_in": "HSE06", "in_general": "The crystal is relaxed in HSE06, with D3 dispersion if its ground state is in HSE06+D3 or has layers, chains or molecules, and strained slightly along each independent direction, in its magnetic order. Each cell's atoms are relaxed on a coarse k-mesh, and r²SCAN's change of stress on a fine one corrects for that, except in magnetic, correlated or nearly gapless insulators. The moduli are Hill's means at 0 K. The DFT code relaxes the crystal and each strained cell's atoms, and gives the stresses. Our own scripts combine them and fit the constants.", "caveats": ["Those differ slightly, which adds to the error of any difference between the runs, and can by itself fail a check."]}, "caution": "Some of these results are doubtful; see the notes after them.", "values": {"bulk_modulus_in_HSE06_in_GPa": 289, "shear_modulus_in_HSE06_in_GPa": 278, "Young's_modulus_in_HSE06_in_GPa": 632}, "structure": {"cell": {"a": 4.556, "b": 5.329, "c": 2.925}, "sites": [["Mn", "2a", 0, 0, 0], ["B", "4g", 0.1652, 0.3729, 0], ["B", "4g", 0.2375, 0.6858, 0]], "relaxed_in": "HSE06", "starting_structure": "a calculated one from the Materials Project"}, "notes_on_the_results": {"notes": ["The DFT code strained the relaxed crystal in HSE06. Its largest moment is 0.88 μB. Its stresses are corrected for a coarse k-mesh by runs of r²SCAN. r²SCAN has next to no gap there, so a second coarse mesh checks that correction. HSE06 is poor for d metals. In a magnetic alloy or element, HSE06 has several states of the d orbitals, and one of lower symmetry may lie below this one. In our tests in HSE06 one did in four of eight such metals, by 0.04 to 0.21 eV per atom.", "Elastic constants in GPa (atoms relaxed under strains of about 2%, x along a and y in the plane of a and b, averaged over magnetic domains): C₁₁ = 583, C₁₂ = 81.5, C₁₃ = 109, C₂₂ = 964, C₂₃ = 89.1, C₃₃ = 558, C₄₄ = 264, C₅₅ = 272, C₆₆ = 271.", "A polycrystal, by Hill's mean: bulk modulus 289 GPa, shear modulus 278 GPa, Young's modulus 632 GPa, Poisson's ratio 0.14.", "With 144 k-points on the coarse mesh in place of 96, the bulk and shear moduli are 289 and 278 GPa, and single strains' stiffnesses move by up to 1%.", "Held at HSE06's lattice and not its own, and with its atoms relaxed, r²SCAN gives a bulk modulus of 296 GPa and a shear modulus of 272 GPa."], "on_the_method": {"caveats": ["The DFT code strained the relaxed crystal in HSE06. Its largest moment is 0.88 μB. Its stresses are corrected for a coarse k-mesh by runs of r²SCAN.", "With 144 k-points on the coarse mesh in place of 96, the bulk and shear moduli are 289 and 278 GPa, and single strains' stiffnesses move by up to 1%.", "r²SCAN has next to no gap there, so a second coarse mesh checks that correction. HSE06 is poor for d metals. In a magnetic alloy or element, HSE06 has several states of the d orbitals, and one of lower symmetry may lie below this one. In our tests in HSE06 one did in four of eight such metals, by 0.04 to 0.21 eV per atom."]}}, "run_times": {"this_calculation": ["r²SCAN relaxation in a fixed cell for the elastic constants, 11 runs (20 atoms, 11×11×11 k-mesh, spin-polarised): from 4.9 min to 14 min (both of those: 5 steps) on 16 vCPUs, summing to 1.7 h.", "HSE06 relaxation in a fixed cell for the elastic constants, 9 runs (20 atoms, 96 k-points, spin-polarised): from 7.7 min to 15 min (both of those: 4 steps) on 16 vCPUs, summing to 93 min.", "r²SCAN single point for the elastic constants, 17 runs (20 atoms, spin-polarised): from 6 s (96 k-points) to 16 s (144 k-points) on 16 vCPUs, summing to 2.6 min.", "r²SCAN single point for the elastic constants, 9 runs (20 atoms, 11×11×11 k-mesh, spin-polarised): 2.1 to 4.0 min each on 16 vCPUs, summing to 25 min.", "HSE06 single point for the elastic constants, 8 runs (20 atoms, 144 k-points, spin-polarised): 6.2 to 9.6 min each on 16 vCPUs, summing to 58 min.", "Together these used 75 vCPU-hours."]}}